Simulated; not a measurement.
{"formula": "BaCa(BO3)F", "space_group": "Cm", "property": "Raman spectrum", "method": {"name": "harmonic modes at Γ, from force constants, Born charges and Raman tensors by perturbation theory in r²SCAN, with Placzek's formula for a powder's areas at 532 nm and 300 K, off resonance", "program": "The DFT code, with our own scripts for the modes, their symmetries and their areas", "known_error": "In our tests on 40 insulators, half of 110 measured Raman lines were met within 1.4%, and nine in ten within 7%; the line of largest area was the one that is measured strongest in 8 of 10 crystals (whose spectra we took from memory), and no efficiency was set against a measured one."}, "notes": ["Strongest means of largest area. Widths aren't calculated, and a narrow line may stand taller.", "Only a few kinds of bond are examined in naming a mode's motion, so it may also stretch others.", "Stability away from Γ wasn't calculated.", "The remaining notes are on the crystal's structure and ground state.", "The gap in r²SCAN is typically 20 to 30% too narrow, by our tests."], "caution": "Some of these results are doubtful; see the notes after them.", "structure": {"cell": {"a": 8.764, "b": 15.894, "c": 4.416, "beta": 90.69}, "sites": [["Ba", "2a", 0, 0, 0], ["Ba", "4b", 0.0787, 0.3494, 0.9376], ["Ca", "2a", 0.3355, 0, 0.4914], ["Ca", "4b", 0.4087, 0.3056, 0.4378], ["B", "2a", 0.7095, 0, 0.4639], ["B", "4b", 0.2193, 0.1629, 0.4528], ["O", "2a", 0.5913, 0, 0.6677], ["O", "4b", 0.1203, 0.0951, 0.4674], ["O", "4b", 0.1611, 0.244, 0.4467], ["O", "4b", 0.2697, 0.4252, 0.3629], ["O", "4b", 0.3756, 0.1508, 0.4449], ["F", "2a", 0.3105, 0, 0.9903], ["F", "4b", 0.4001, 0.3069, 0.9363]], "relaxed_in": "r²SCAN", "starting_structure": "a calculated one from the Materials Project"}, "values": {"lines_allowed_by_symmetry": 60, "strongest_line_cm-1": 189, "strongest_line_percent_of_area": 13, "strongest_line_efficiency_1e-9_per_cm_per_sr": 14, "total_efficiency_1e-9_per_cm_per_sr": 100, "lines": [{"frequency_cm-1": 44, "symmetry": "A″", "area_percent_of_strongest": null, "kinetic_energy_and_motion": "Ba 79%, F 18%"}, {"frequency_cm-1": 64, "symmetry": "A″", "area_percent_of_strongest": 6, "kinetic_energy_and_motion": "Ba 84%"}, {"frequency_cm-1": 70, "symmetry": "A′", "area_percent_of_strongest": 34, "kinetic_energy_and_motion": "Ba 85%"}, {"frequency_cm-1": 74, "symmetry": "A′", "area_percent_of_strongest": 17, "kinetic_energy_and_motion": "Ba 65%, F 17%"}, {"frequency_cm-1": 86, "symmetry": "A″", "area_percent_of_strongest": 3, "kinetic_energy_and_motion": "Ba 65%, F 24%"}, {"frequency_cm-1": 98, "symmetry": "A′", "area_percent_of_strongest": 5, "kinetic_energy_and_motion": "Ba 68%, F 17%"}, {"frequency_cm-1": 100, "symmetry": "A″", "area_percent_of_strongest": 11, "kinetic_energy_and_motion": "Ba 47%, F 33%"}, {"frequency_cm-1": 105, "symmetry": "A′", "area_percent_of_strongest": 8, "kinetic_energy_and_motion": "Ba 53%, O 21%"}, {"frequency_cm-1": 113, "symmetry": "A′", "area_percent_of_strongest": 10, "kinetic_energy_and_motion": "F 49%, Ba 33%"}, {"frequency_cm-1": 118, "symmetry": "A″", "area_percent_of_strongest": 5, "kinetic_energy_and_motion": "F 51%, Ca 21%, O 19%"}, {"frequency_cm-1": 119, "symmetry": "A′", "area_percent_of_strongest": 15, "kinetic_energy_and_motion": "O 33%, Ca 29%, F 28%"}, {"frequency_cm-1": 124, "symmetry": "A′", "area_percent_of_strongest": 4, "kinetic_energy_and_motion": "Ba 32%, O 28%, F 24%"}, {"frequency_cm-1": 130, "symmetry": "A″", "area_percent_of_strongest": 7, "kinetic_energy_and_motion": "O 49%, F 17%"}, {"frequency_cm-1": 138, "symmetry": "A″", "area_percent_of_strongest": 8, "kinetic_energy_and_motion": "F 39%, O 26%, Ca 24%"}, {"frequency_cm-1": 144, "symmetry": "A′", "area_percent_of_strongest": 4, "kinetic_energy_and_motion": "O 47%, Ba 19%, F 17%"}, {"frequency_cm-1": 150, "symmetry": "A″", "area_percent_of_strongest": 8, "kinetic_energy_and_motion": "F 57%, O 30%"}, {"frequency_cm-1": 151, "symmetry": "A′", "area_percent_of_strongest": 9, "kinetic_energy_and_motion": "F 61%, O 16%"}, {"frequency_cm-1": 154, "symmetry": "A″", "area_percent_of_strongest": 19, "kinetic_energy_and_motion": "O 51%, F 27%"}, {"frequency_cm-1": 162, "symmetry": "A″", "area_percent_of_strongest": 76, "kinetic_energy_and_motion": "O 61%, Ca 18%"}, {"frequency_cm-1": 174, "symmetry": "A′", "area_percent_of_strongest": 54, "kinetic_energy_and_motion": "O 37%, F 36%, Ca 21%"}, {"frequency_cm-1": 180, "symmetry": "A″", "area_percent_of_strongest": 31, "kinetic_energy_and_motion": "O 83%; turns BO₃ groups"}, {"frequency_cm-1": 182, "symmetry": "A″", "area_percent_of_strongest": 69, "kinetic_energy_and_motion": "O 83%; turns BO₃ groups"}, {"frequency_cm-1": 189, "symmetry": "A′", "area_percent_of_strongest": 100, "kinetic_energy_and_motion": "O 87%; turns BO₃ groups"}, {"frequency_cm-1": 191, "symmetry": "A′", "area_percent_of_strongest": 11, "kinetic_energy_and_motion": "O 37%, Ca 37%, F 17%"}, {"frequency_cm-1": 202, "symmetry": "A′", "area_percent_of_strongest": 3, "kinetic_energy_and_motion": "O 60%, Ca 28%; turns BO₃ groups"}, {"frequency_cm-1": 208, "symmetry": "A′", "area_percent_of_strongest": 13, "kinetic_energy_and_motion": "O 59%, Ca 17%, F 17%"}, {"frequency_cm-1": 209, "symmetry": "A″", "area_percent_of_strongest": 18, "kinetic_energy_and_motion": "O 65%, Ca 23%; turns BO₃ groups"}, {"frequency_cm-1": 242, "symmetry": "A′", "area_percent_of_strongest": 3, "kinetic_energy_and_motion": "Ca 38%, O 27%, F 23%"}, {"frequency_cm-1": 254, "symmetry": "A″", "area_percent_of_strongest": "<1", "kinetic_energy_and_motion": "Ca 46%, O 33%"}, {"frequency_cm-1": 262, "symmetry": "A′", "area_percent_of_strongest": 21, "kinetic_energy_and_motion": "O 48%, Ca 41%"}, {"frequency_cm-1": 269, "symmetry": "A′", "area_percent_of_strongest": 3, "kinetic_energy_and_motion": "O 43%, Ca 41%"}, {"frequency_cm-1": 271, "symmetry": "A″", "area_percent_of_strongest": 8, "kinetic_energy_and_motion": "O 62%, Ca 30%"}, {"frequency_cm-1": 285, "symmetry": "A′", "area_percent_of_strongest": 8, "kinetic_energy_and_motion": "O 66%, Ca 20%"}, {"frequency_cm-1": 289, "symmetry": "A″", "area_percent_of_strongest": 7, "kinetic_energy_and_motion": "O 53%, Ca 34%; shifts BO₃ groups"}, {"frequency_cm-1": 293, "symmetry": "A″", "area_percent_of_strongest": 3, "kinetic_energy_and_motion": "O 48%, Ca 38%"}, {"frequency_cm-1": 295, "symmetry": "A′", "area_percent_of_strongest": 2, "kinetic_energy_and_motion": "O 58%, Ca 35%"}, {"frequency_cm-1": 297, "symmetry": "A″", "area_percent_of_strongest": 14, "kinetic_energy_and_motion": "O 54%, Ca 39%"}, {"frequency_cm-1": 317, "symmetry": "A″", "area_percent_of_strongest": 2, "kinetic_energy_and_motion": "O 56%, Ca 38%"}, {"frequency_cm-1": 343, "symmetry": "A′", "area_percent_of_strongest": "<1", "kinetic_energy_and_motion": "O 65%, Ca 31%"}, {"frequency_cm-1": 434, "symmetry": "A′", "area_percent_of_strongest": "<1", "kinetic_energy_and_motion": "F 71%, Ca 28%"}, {"frequency_cm-1": 454, "symmetry": "A″", "area_percent_of_strongest": "<1", "kinetic_energy_and_motion": "F 71%, Ca 29%"}, {"frequency_cm-1": 455, "symmetry": "A′", "area_percent_of_strongest": "<1", "kinetic_energy_and_motion": "F 71%, Ca 29%"}, {"frequency_cm-1": 585, "symmetry": "A′", "area_percent_of_strongest": 5, "kinetic_energy_and_motion": "O 89%; bends BO₃ groups"}, {"frequency_cm-1": 595, "symmetry": "A″", "area_percent_of_strongest": 7, "kinetic_energy_and_motion": "O 92%; bends BO₃ groups"}, {"frequency_cm-1": 603, "symmetry": "A″", "area_percent_of_strongest": 3, "kinetic_energy_and_motion": "O 90%; bends BO₃ groups"}, {"frequency_cm-1": 611, "symmetry": "A′", "area_percent_of_strongest": "<1", "kinetic_energy_and_motion": "O 94%; bends BO₃ groups"}, {"frequency_cm-1": 613, "symmetry": "A′", "area_percent_of_strongest": 5, "kinetic_energy_and_motion": "O 94%; bends BO₃ groups"}, {"frequency_cm-1": 633, "symmetry": "A″", "area_percent_of_strongest": "<1", "kinetic_energy_and_motion": "O 96%; bends BO₃ groups"}, {"frequency_cm-1": 741, "symmetry": "A″", "area_percent_of_strongest": "<1", "kinetic_energy_and_motion": "B 79%, O 21%; bends BO₃ groups"}, {"frequency_cm-1": 741, "symmetry": "A′", "area_percent_of_strongest": "<1", "kinetic_energy_and_motion": "B 79%, O 21%; bends BO₃ groups"}, {"frequency_cm-1": 765, "symmetry": "A′", "area_percent_of_strongest": 1, "kinetic_energy_and_motion": "B 82%, O 18%; bends BO₃ groups"}, {"frequency_cm-1": 900, "symmetry": "A″", "area_percent_of_strongest": "<1", "kinetic_energy_and_motion": "O 100%; stretches B–O symmetrically"}, {"frequency_cm-1": 908, "symmetry": "A′", "area_percent_of_strongest": 70, "kinetic_energy_and_motion": "O 100%; stretches B–O symmetrically"}, {"frequency_cm-1": 944, "symmetry": "A′", "area_percent_of_strongest": 20, "kinetic_energy_and_motion": "O 99%; stretches B–O symmetrically"}, {"frequency_cm-1": 1222, "symmetry": "A″", "area_percent_of_strongest": 2, "kinetic_energy_and_motion": "B 77%, O 23%; stretches B–O antisymmetrically"}, {"frequency_cm-1": 1225, "symmetry": "A′", "area_percent_of_strongest": 2, "kinetic_energy_and_motion": "B 76%, O 24%; stretches B–O antisymmetrically"}, {"frequency_cm-1": 1255, "symmetry": "A′", "area_percent_of_strongest": 1, "kinetic_energy_and_motion": "B 74%, O 26%; stretches B–O antisymmetrically"}, {"frequency_cm-1": 1260, "symmetry": "A″", "area_percent_of_strongest": 1, "kinetic_energy_and_motion": "B 74%, O 26%; stretches B–O antisymmetrically"}, {"frequency_cm-1": 1280, "symmetry": "A′", "area_percent_of_strongest": 2, "kinetic_energy_and_motion": "B 73%, O 26%; stretches B–O antisymmetrically"}, {"frequency_cm-1": 1293, "symmetry": "A″", "area_percent_of_strongest": 2, "kinetic_energy_and_motion": "B 72%, O 27%; stretches B–O antisymmetrically"}], "optical_modes_by_where_symmetry_allows_them": {"Raman and infrared": "32A′ + 28A″"}, "mean_electronic_permittivity": 2.81}, "ground_state": {"method": "r²SCAN", "program": "dft", "energy_above_hull_meV_per_atom": 7, "magnetic_order": "none"}, "notes_on_the_results": {"notes": ["Its lines under 50 cm⁻¹ aren't counted among the strongest, in the shares or in the efficiencies. They lie close to the laser's own line, and their areas go nearly as the inverse square of an unsure frequency. As calculated, and in percent of the strongest line above 50 cm⁻¹, the area is 4 at 44 cm⁻¹.", "The line at 162 cm⁻¹ is 76% as strong as the strongest, so the calculation's error could make them change places.", "In the vibration at 189 cm⁻¹, with the largest move of an atom taken as 0.1 Å, the first-order changes of length include −0.01 to +0.03 Å for Ca–O (2.28 to 2.48 Å long, and changing most at 2.36) and −0.08 to +0.08 Å for Ba–O (2.68 to 3.00 Å long, and changing most at 2.79).", "For the three strongest lines above 50 cm⁻¹, the sites with at least 15% of the kinetic energy are: O5 (48%) and O2 (21%) in the A′ line at 189 cm⁻¹; O4 (30%) and O2 (22%) in the A″ line at 162 cm⁻¹; O3 (34%), O2 (33%) and O5 (33%) in the A′ line at 908 cm⁻¹. An element's sites are numbered in the structure's order.", "Polar modes are given at their transverse frequencies, with only the Raman area that is scattered within about 15 cm⁻¹ of those. Their longitudinal and oblique waves scatter at other frequencies, up to 1324 cm⁻¹, and are left out of the lines, the total and the shares.", "The remaining notes are on the crystal's structure and ground state.", "The crystal's relaxation began in space group P1 with 21 atoms in the primitive cell, and ended within 0.03 Å of the higher symmetry of space group Cm."]}, "run_times": {"this_property": ["r²SCAN DFPT Γ-point phonons, permittivity and Born charges with their ground state (21 atoms, 36 k-points, further k-points of its own for the field's response): 2.4 min on 16 vCPUs (Intel Xeon).", "r²SCAN DFPT Raman tensors and χ⁽²⁾ with their ground state (21 atoms, 16 k-points, 45-point k-mesh for the density and further k-points of its own for the field's response): 2.4 min on 16 vCPUs (Intel Xeon).", "Together these used 77 vCPU-minutes."]}}